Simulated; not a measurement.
{"film": "amorphous In–Ga–Zn oxide (In:Ga:Zn = 2:1:3)", "defect": "one H in an oxygen vacancy", "method": "Plane-wave PAW DFT in VASP 6.6.1, with the potentials In_d, Ga_d_GW, Zn, O and H, at 450 eV, in a periodic amorphous cell of about 72 metal atoms, made self-consistent at the one k-point (¼, ¼, ¼). Each run begins with a rough one in PBEsol, which in a charged cell gives a BRMIX warning, as it starts from neutral atoms. Every run is a single point at a structure that r²SCAN relaxed in our DFT code, in a cell that a learned potential had quenched. A defect's structure is a minimum from a search about one site. It needn't be the lowest there, nor its charge the stable one. The cell has one defect for about 100 O, and a uniform background cancels any charge. Its O are matched to the perfect film's by the least movement, which also names any vacant site, and a distance from the defect is from the nearest of that site and its H. r²SCAN and LAK are meta-GGAs, and HSE06 is a screened hybrid. A quadrupole coupling, as NMR sees it, is C_Q = eQV_zz/h, where V_zz is the largest principal value in size of the electric field gradient at the nucleus, with the atoms at rest and no spin. η is that tensor's asymmetry, from 0 to 1, and near 1 the sign of C_Q means little. Q is 2.85783 for ²H, −25.58 for ¹⁷O, 772 for ¹¹⁵In, 107 for ⁷¹Ga and 122 for ⁶⁷Zn, in mb (Pyykkö, Mol. Phys. 116, 1328, 2018), the last good to 8%. The cores are frozen, so their polarisation is left out. The atoms described are any H, any hydroxyl's O, the nearest metal to any H on metal and, where electrons are trapped, the nearby metal or pair of metals whose spheres gain most s electrons in r²SCAN. Beside an H, those must also match the metals that hold the electrons in our DFT code. If that leaves no O or no metal, the most changed one is added, which is that within 4 Å whose 1s level the defect moves most, up or down. In, Ga and Zn count as bonded to O within 2.65, 2.35 and 2.5 Å, and to H within 2.45, 2.2 and 2.25, and H to O within 1.3.", "film's_making": "The film is modelled by 7 cubic, periodic and stoichiometric cells of 162 atoms, with no surface and no hydrogen of their own. A learned potential cooled each from a melt, at 10 K/ps from 1,900 to 700 K, at no pressure. 3 more of this film's cells were dropped for beginning to crystallise. r²SCAN relaxed the cells to zero pressure, though a cube keeps a shear stress of about 1 GPa, and aged them: it put a vacancy (neutral, and +2) or a proton at each O, or a hydride beside each metal atom, relaxed, undid that and relaxed again, and kept any form that was over 0.04 eV lower with no O–O or metal–metal bond. A wider search can still find lower ones. A sputtered or ALD film isn't made so, and its structure may differ.", "known_errors": "Against PySCF's r²SCAN with all electrons in 11 small molecules, the gradients at In, Ga and Zn were on average 10 to 12% too small with the usual potentials, and 2 to 4% with semicore ones, which free the next s and p shells. With either they were about 4% too small at O, and 3% too large at H. In four cells of amorphous InGaZnO₄, semicore potentials raised In's by 10%, Ga's by 9% and Zn's by 4%. No value here is corrected for that. In five defects' cells with the usual potentials, a cutoff of 600 eV or four k-points moved an element's in r²SCAN by under 1% on average. No larger cell was tried, and no second code has repeated a film.", "lab_check": "Against seven measured couplings of Zn, Ga and O in crystalline oxides and hydroxides, r²SCAN's median miss was 20%, which misses our bar of 15%, LAK's 20% and HSE06's 18%. r²SCAN's were 20 to 26% too small at three Ga, 43% at the one Zn, and up to 17% too large at three O. With semicore potentials, which we tried afterwards, its median miss was 18%. We found none at In or H, or in a film.", "series": "Quadrupole couplings: single H atoms in oxygen vacancies in amorphous In–Ga–Zn oxide (In:Ga:Zn = 2:1:3)", "cell": {"name": "cell 2, site 126", "atoms_with_no_defect": "In24 Ga12 Zn36 O90", "side_Å": 12.63, "film's_density_g/cm³": 6.06}, "charge": "+1", "hydrogen_is": "H on metal", "metals_about_the_vacant_site_in_the_perfect_film": "In2Zn2", "atoms_within_4_Å_of_the_defect_or_described_below,_by_their_numbers_in_this_cell,_xyz_in_Å": "the vacant site: 0.34 0.54 0.19; H 161: 0.00 0.00 0.00; Zn 65: -0.64 -0.23 1.60; In 8: 1.56 -0.64 -0.58; In 19: -0.62 2.75 -0.16; O 151: -1.61 1.45 1.33; Zn 36: 1.89 1.52 1.81; O 100: 2.89 0.98 0.25; O 81: 0.95 0.03 2.74; O 114: 0.91 2.51 -1.57; O 77: 0.09 -0.01 -2.85; O 143: 0.52 2.94 1.84; O 119: -1.41 -1.95 1.76; O 153: 1.01 -2.69 -0.93; O 147: -2.08 -2.20 -0.80; Zn 57: -0.38 -3.16 0.51; In 12: -1.48 -1.29 -2.57; O 101: -1.64 2.28 -1.92; O 85: 2.89 -1.64 0.87; Zn 46: -3.12 -1.56 0.71; O 105: 2.87 -0.42 -2.14; Zn 55: 2.09 -1.65 2.64; Zn 52: -1.13 2.64 2.90; O 95: 0.91 -3.20 2.17", "nuclei": [{"nucleus": "²H of atom 161", "is": "an H on metal", "neighbours_(and_how_many_O_each_metal_has)": "Zn at 1.74 Å (3 O), In at 1.79 Å (4 O); nearest O at 2.54 and 2.85 Å", "C_Q_MHz": {"r²SCAN": 0.062, "LAK": 0.064, "HSE06": 0.063}, "η": {"r²SCAN": 0.33, "LAK": 0.33, "HSE06": 0.34}}, {"nucleus": "¹⁷O of atom 101", "is": "the most changed O within 4 Å", "neighbours_(and_how_many_O_each_metal_has)": "In at 2.00 Å (6 O), In at 2.09 Å (5 O), In at 2.10 Å (6 O)", "from_the_defect_Å": 3.38, "in_the_perfect_film": "In at 2.03 Å (6 O), In at 2.19 Å (6 O), In at 2.20 Å (6 O), In at 2.35 Å (5 O)", "moved_from_there_Å": 0.72, "in_the_perfect_film_in_r²SCAN": {"C_Q_MHz": -1.65, "η": 0.76}, "C_Q_MHz": {"r²SCAN": 5.04, "LAK": 4.54, "HSE06": 5.38}, "η": {"r²SCAN": 0.32, "LAK": 0.36, "HSE06": 0.31}}, {"nucleus": "⁶⁷Zn of atom 65", "is": "the nearest metal to an H on metal", "neighbours": "O at 1.89, 1.96 and 1.97 Å; H at 1.74 Å; nearest metal Zn at 2.96 Å", "from_the_defect_Å": 1.74, "in_the_perfect_film": "O at 1.90, 1.96, 1.99 and 2.02 Å; nearest metal Zn at 2.83 Å", "moved_from_there_Å": 0.1, "in_the_perfect_film_in_r²SCAN": {"C_Q_MHz": -21.9, "η": 0.74}, "C_Q_MHz": {"r²SCAN": 24.6, "LAK": 24.6, "HSE06": 24.9}, "η": {"r²SCAN": 0.72, "LAK": 0.73, "HSE06": 0.76}}], "other_atoms_within_4_Å": {"columns": "the atom (and its neighbours), its distance from the defect in Å, C_Q in MHz in the perfect film in r²SCAN, the same here in r²SCAN, LAK and HSE06, and η here in r²SCAN", "rows": ["In 8 (4 O and 1 H, was 5 O) 1.79 258 -273 -274 -283 0.58", "In 19 (5 O, was 6 O) 2.44 211 -136 -134 -144 0.29", "O 151 (In2Zn2) 2.44 -1.48 2.44 2.32 2.54 0.46", "Zn 36 (4 O) 2.44 -21.7 19.4 19.8 19.7 0.53", "O 100 (In2GaZn, was InGaZn2) 2.58 -3.01 -3.58 -3.47 3.62 1.00", "O 81 (InZn3) 2.67 -1.87 -1.79 -1.67 -1.97 0.32", "O 114 (In2Ga) 2.70 4.87 3.92 3.64 4.15 0.30", "O 77 (In2Zn, was In3Zn) 2.85 4.55 -4.61 -4.33 -4.84 0.82", "O 143 (In2Zn2) 2.92 3.10 -3.46 -3.29 -3.63 0.75", "O 119 (InZn3) 2.98 -2.63 -2.69 -2.62 -2.79 0.48", "O 153 (In2Zn2) 3.02 -2.79 -2.46 -2.23 -2.70 0.71", "O 147 (In2Zn2, was In2Zn) 3.13 -4.41 3.23 -3.10 3.44 0.95", "Zn 57 (5 O, was 4 O) 3.22 -18.7 -17.6 -18.1 -18.4 0.22", "In 12 (5 O) 3.23 279 -262 -259 -277 0.43", "O 85 (In2Zn2) 3.42 -1.30 -1.29 -1.22 -1.37 0.67", "Zn 46 (5 O) 3.56 14.3 14.3 14.6 14.3 0.64", "O 105 (In2GaZn) 3.57 2.61 -1.94 -1.86 -2.08 0.77", "Zn 55 (5 O) 3.72 16.1 15.6 15.9 15.8 0.45", "Zn 52 (4 O) 3.72 13.1 20.0 20.4 20.2 0.21", "O 95 (InZn3) 3.97 -1.80 -1.76 -1.77 -1.67 0.81"]}, "run_times": ["r²SCAN ground state, with core levels and field gradients, in VASP, 2 runs (162 atoms): 733 to 1,687 s each on 16 vCPUs (Intel Xeon).", "LAK ground state, with core levels and field gradients, in VASP (162 atoms): 928 s on 16 vCPUs (AMD EPYC).", "HSE06 ground state, with core levels and field gradients, in VASP (162 atoms): 2,376 s on 16 vCPUs (Intel Xeon)."]}